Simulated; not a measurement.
{"series": "Responses to fields and strains: Al0.75Sc0.25N with 4 La on cation sites, in a cell of 48 formula units, as a film", "what_changes": "the strain", "about": "These values are gathered from the members' own records, and the series may have further members that aren't given here. A pair of members is compared in the methods that have both. The methods disagree on it if two put it in opposite orders, each by more than any stated margin, and it's otherwise too close to tell if one is within that margin. Signs are counted likewise. A percentage is null where the mean size is within the margin. Agreement between methods doesn't show that they're right.", "quantities": [{"quantity": "the wurtzite phase's static permittivity along c", "methods_and_checks": ["DFT, for one domain at 0 K, from structures that the learned potential PET-MAD proposed. Each functional has its own relaxations. Against measurements, the static permittivity of stress-free cells in r²SCAN+rVV10 had errors of −35 to +15% (9 values) in AlN and its alloys."], "members": [{"member": "-3%", "r²SCAN+rVV10": 13.52, "r²SCAN": 13.48, "PBEsol": 14.33, "LDA": 14.28}, {"member": "-2%", "r²SCAN+rVV10": 13.88, "r²SCAN": 13.88, "PBEsol": 14.75, "LDA": 14.64}, {"member": "-1%", "r²SCAN+rVV10": 14.28, "r²SCAN": 14.31, "PBEsol": 15.23, "LDA": 15.06}, {"member": "0%", "r²SCAN+rVV10": 14.72, "r²SCAN": 14.78, "PBEsol": 15.78, "LDA": 15.56}, {"member": "1%", "r²SCAN+rVV10": 15.27, "r²SCAN": 15.33, "PBEsol": 16.47, "LDA": 16.22}, {"member": "2%", "r²SCAN+rVV10": 16.0, "r²SCAN": 16.04, "PBEsol": 17.41, "LDA": 17.18}, {"member": "3%", "r²SCAN+rVV10": 17.1, "r²SCAN": 17.09, "PBEsol": 18.91, "LDA": 18.78}], "agreement": {"margin": 0.05, "all methods": {"on_each_member's_sign": {"agree": 7, "disagree": 0}, "on_each_pair's_order": {"agree": 21, "disagree": 0}}, "r²SCAN against r²SCAN+rVV10": {"on_each_member's_sign": {"agree": 7, "disagree": 0}, "on_each_pair's_order": {"agree": 21, "disagree": 0}, "mean_difference": 0.02, "mean_absolute_difference_as_percent_of_the_mean_size": 0.2, "mean_absolute_difference_in_changes_between_members_as_percent_of_their_mean_size": 3.0}, "PBEsol against r²SCAN+rVV10": {"on_each_member's_sign": {"agree": 7, "disagree": 0}, "on_each_pair's_order": {"agree": 21, "disagree": 0}, "mean_difference": 1.16, "mean_absolute_difference_as_percent_of_the_mean_size": 7.7, "mean_absolute_difference_in_changes_between_members_as_percent_of_their_mean_size": 27.1}, "LDA against r²SCAN+rVV10": {"on_each_member's_sign": {"agree": 7, "disagree": 0}, "on_each_pair's_order": {"agree": 21, "disagree": 0}, "mean_difference": 0.993, "mean_absolute_difference_as_percent_of_the_mean_size": 6.6, "mean_absolute_difference_in_changes_between_members_as_percent_of_their_mean_size": 23.6}}}, {"quantity": "the wurtzite phase's e33, in C/m²", "methods_and_checks": ["DFT, for one domain at 0 K, from structures that the learned potential PET-MAD proposed. Each functional has its own relaxations. Against measurements, the constants e of stress-free cells in r²SCAN+rVV10 had errors of −13 to +24% (14 values) in AlN and its alloys."], "members": [{"member": "-3%", "r²SCAN+rVV10": 1.71, "r²SCAN": 1.62, "PBEsol": 1.81, "LDA": 1.96}, {"member": "-2%", "r²SCAN+rVV10": 1.9, "r²SCAN": 1.82, "PBEsol": 2.02, "LDA": 2.15}, {"member": "-1%", "r²SCAN+rVV10": 2.08, "r²SCAN": 2.01, "PBEsol": 2.23, "LDA": 2.33}, {"member": "0%", "r²SCAN+rVV10": 2.26, "r²SCAN": 2.2, "PBEsol": 2.44, "LDA": 2.54}, {"member": "1%", "r²SCAN+rVV10": 2.48, "r²SCAN": 2.42, "PBEsol": 2.69, "LDA": 2.8}, {"member": "2%", "r²SCAN+rVV10": 2.76, "r²SCAN": 2.68, "PBEsol": 3.01, "LDA": 3.13}, {"member": "3%", "r²SCAN+rVV10": 3.12, "r²SCAN": 3.03, "PBEsol": 3.42, "LDA": 3.57}], "agreement": {"margin": 0.015, "all methods": {"on_each_member's_sign": {"agree": 7, "disagree": 0}, "on_each_pair's_order": {"agree": 21, "disagree": 0}}, "r²SCAN against r²SCAN+rVV10": {"on_each_member's_sign": {"agree": 7, "disagree": 0}, "on_each_pair's_order": {"agree": 21, "disagree": 0}, "mean_difference": -0.0757, "mean_absolute_difference_as_percent_of_the_mean_size": 3.2, "mean_absolute_difference_in_changes_between_members_as_percent_of_their_mean_size": 2.5}, "PBEsol against r²SCAN+rVV10": {"on_each_member's_sign": {"agree": 7, "disagree": 0}, "on_each_pair's_order": {"agree": 21, "disagree": 0}, "mean_difference": 0.187, "mean_absolute_difference_as_percent_of_the_mean_size": 8.0, "mean_absolute_difference_in_changes_between_members_as_percent_of_their_mean_size": 14.5}, "LDA against r²SCAN+rVV10": {"on_each_member's_sign": {"agree": 7, "disagree": 0}, "on_each_pair's_order": {"agree": 21, "disagree": 0}, "mean_difference": 0.31, "mean_absolute_difference_as_percent_of_the_mean_size": 13.3, "mean_absolute_difference_in_changes_between_members_as_percent_of_their_mean_size": 14.3}}}, {"quantity": "the wurtzite phase's d33 with its plane clamped, in pm/V", "methods_and_checks": ["DFT, for one domain at 0 K, from structures that the learned potential PET-MAD proposed. Each functional has its own relaxations. Against measurements, the constants d of stress-free cells in r²SCAN+rVV10 had errors of −22 to +28% (9 values) in AlN and its alloys."], "members": [{"member": "-3%", "r²SCAN+rVV10": 6.23, "r²SCAN": 5.93, "PBEsol": 7.18, "LDA": 7.45}, {"member": "-2%", "r²SCAN+rVV10": 7.26, "r²SCAN": 7.01, "PBEsol": 8.49, "LDA": 8.62}, {"member": "-1%", "r²SCAN+rVV10": 8.36, "r²SCAN": 8.15, "PBEsol": 9.91, "LDA": 9.89}, {"member": "0%", "r²SCAN+rVV10": 9.66, "r²SCAN": 9.45, "PBEsol": 11.58, "LDA": 11.5}, {"member": "1%", "r²SCAN+rVV10": 11.36, "r²SCAN": 11.09, "PBEsol": 13.82, "LDA": 13.78}, {"member": "2%", "r²SCAN+rVV10": 13.81, "r²SCAN": 13.38, "PBEsol": 17.12, "LDA": 17.16}, {"member": "3%", "r²SCAN+rVV10": 17.59, "r²SCAN": 16.92, "PBEsol": 22.27, "LDA": 22.42}], "agreement": {"margin": 0.05, "all methods": {"on_each_member's_sign": {"agree": 7, "disagree": 0}, "on_each_pair's_order": {"agree": 21, "disagree": 0}}, "r²SCAN against r²SCAN+rVV10": {"on_each_member's_sign": {"agree": 7, "disagree": 0}, "on_each_pair's_order": {"agree": 21, "disagree": 0}, "mean_difference": -0.334, "mean_absolute_difference_as_percent_of_the_mean_size": 3.2, "mean_absolute_difference_in_changes_between_members_as_percent_of_their_mean_size": 3.7}, "PBEsol against r²SCAN+rVV10": {"on_each_member's_sign": {"agree": 7, "disagree": 0}, "on_each_pair's_order": {"agree": 21, "disagree": 0}, "mean_difference": 2.3, "mean_absolute_difference_as_percent_of_the_mean_size": 21.7, "mean_absolute_difference_in_changes_between_members_as_percent_of_their_mean_size": 32.4}, "LDA against r²SCAN+rVV10": {"on_each_member's_sign": {"agree": 7, "disagree": 0}, "on_each_pair's_order": {"agree": 21, "disagree": 0}, "mean_difference": 2.36, "mean_absolute_difference_as_percent_of_the_mean_size": 22.3, "mean_absolute_difference_in_changes_between_members_as_percent_of_their_mean_size": 31.3}}}, {"quantity": "the wurtzite phase's thickness coupling kt², in %", "methods_and_checks": ["DFT, for one domain at 0 K, from structures that the learned potential PET-MAD proposed. Each functional has its own relaxations. Against measurements, the coupling of stress-free cells in r²SCAN+rVV10 had errors of −4 to +94% (7 values) in AlN and its alloys."], "members": [{"member": "-3%", "r²SCAN+rVV10": 8.2, "r²SCAN": 7.4, "PBEsol": 9.3, "LDA": 10.3}, {"member": "-2%", "r²SCAN+rVV10": 10.1, "r²SCAN": 9.4, "PBEsol": 11.6, "LDA": 12.5}, {"member": "-1%", "r²SCAN+rVV10": 12.1, "r²SCAN": 11.5, "PBEsol": 14.1, "LDA": 14.8}, {"member": "0%", "r²SCAN+rVV10": 14.4, "r²SCAN": 13.7, "PBEsol": 16.8, "LDA": 17.5}, {"member": "1%", "r²SCAN+rVV10": 17.3, "r²SCAN": 16.5, "PBEsol": 20.3, "LDA": 21.2}, {"member": "2%", "r²SCAN+rVV10": 21.2, "r²SCAN": 20.2, "PBEsol": 25.0, "LDA": 26.1}, {"member": "3%", "r²SCAN+rVV10": 26.6, "r²SCAN": 25.3, "PBEsol": 31.3, "LDA": 32.5}], "agreement": {"margin": 0.15, "all methods": {"on_each_member's_sign": {"agree": 7, "disagree": 0}, "on_each_pair's_order": {"agree": 21, "disagree": 0}}, "r²SCAN against r²SCAN+rVV10": {"on_each_member's_sign": {"agree": 7, "disagree": 0}, "on_each_pair's_order": {"agree": 21, "disagree": 0}, "mean_difference": -0.843, "mean_absolute_difference_as_percent_of_the_mean_size": 5.4, "mean_absolute_difference_in_changes_between_members_as_percent_of_their_mean_size": 3.4}, "PBEsol against r²SCAN+rVV10": {"on_each_member's_sign": {"agree": 7, "disagree": 0}, "on_each_pair's_order": {"agree": 21, "disagree": 0}, "mean_difference": 2.64, "mean_absolute_difference_as_percent_of_the_mean_size": 16.8, "mean_absolute_difference_in_changes_between_members_as_percent_of_their_mean_size": 19.9}, "LDA against r²SCAN+rVV10": {"on_each_member's_sign": {"agree": 7, "disagree": 0}, "on_each_pair's_order": {"agree": 21, "disagree": 0}, "mean_difference": 3.57, "mean_absolute_difference_as_percent_of_the_mean_size": 22.7, "mean_absolute_difference_in_changes_between_members_as_percent_of_their_mean_size": 21.3}}}, {"quantity": "the wurtzite phase's C33, in GPa", "methods_and_checks": ["DFT, for one domain at 0 K, from structures that the learned potential PET-MAD proposed. Each functional has its own relaxations. Against measurements, the stiffness of stress-free cells in r²SCAN+rVV10 had errors of −16 to +14% (19 values) in AlN and its alloys."], "members": [{"member": "-3%", "r²SCAN+rVV10": 274.0, "r²SCAN": 273.0, "PBEsol": 252.0, "LDA": 263.0}, {"member": "-2%", "r²SCAN+rVV10": 261.0, "r²SCAN": 260.0, "PBEsol": 238.0, "LDA": 249.0}, {"member": "-1%", "r²SCAN+rVV10": 248.0, "r²SCAN": 247.0, "PBEsol": 225.0, "LDA": 236.0}, {"member": "0%", "r²SCAN+rVV10": 234.0, "r²SCAN": 233.0, "PBEsol": 211.0, "LDA": 221.0}, {"member": "1%", "r²SCAN+rVV10": 218.0, "r²SCAN": 218.0, "PBEsol": 195.0, "LDA": 203.0}, {"member": "2%", "r²SCAN+rVV10": 200.0, "r²SCAN": 200.0, "PBEsol": 176.0, "LDA": 183.0}, {"member": "3%", "r²SCAN+rVV10": 178.0, "r²SCAN": 179.0, "PBEsol": 154.0, "LDA": 159.0}], "agreement": {"margin": 1.5, "all methods": {"on_each_member's_sign": {"agree": 7, "disagree": 0}, "on_each_pair's_order": {"agree": 21, "disagree": 0}}, "r²SCAN against r²SCAN+rVV10": {"on_each_member's_sign": {"agree": 7, "disagree": 0}, "on_each_pair's_order": {"agree": 21, "disagree": 0}, "mean_difference": -0.429, "mean_absolute_difference_as_percent_of_the_mean_size": 0.3, "mean_absolute_difference_in_changes_between_members_as_percent_of_their_mean_size": 2.0}, "PBEsol against r²SCAN+rVV10": {"on_each_member's_sign": {"agree": 7, "disagree": 0}, "on_each_pair's_order": {"agree": 21, "disagree": 0}, "mean_difference": -23.1, "mean_absolute_difference_as_percent_of_the_mean_size": 10.0, "mean_absolute_difference_in_changes_between_members_as_percent_of_their_mean_size": 1.8}, "LDA against r²SCAN+rVV10": {"on_each_member's_sign": {"agree": 7, "disagree": 0}, "on_each_pair's_order": {"agree": 21, "disagree": 0}, "mean_difference": -14.1, "mean_absolute_difference_as_percent_of_the_mean_size": 6.1, "mean_absolute_difference_in_changes_between_members_as_percent_of_their_mean_size": 8.4}}}]}